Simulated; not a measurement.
{"formula": "NaSr3RhO6", "space_group": "R-3c", "property": "band gap", "method": {"name": "HSE06, without phonons or spin–orbit coupling", "program": "dft", "known_error": "In our one test on a magnet of a 4d or 5d metal HSE06's gap was about 2 eV wider than the measured one, and in 44 magnetic insulators of 3d metals it missed by 0.7 eV on average."}, "notes": ["The least direct gap is taken within one spin.", "HSE06's band edges were sought on its k-mesh, at points where the ground state's bands lie at or near their edges, and where its own levels pointed to a narrower gap. So a place that symmetry doesn't fix is usually taken from those bands, and is only rough.", "Coordinates of k are in the reciprocal axes of the conventional cell.", "The remaining notes are on the crystal's structure and ground state.", "Without a U, r²SCAN can turn an insulating oxide or halide with moments into a metal.", "r²SCAN can give a metal moments that are too large, or that the real one lacks, and can choose the wrong order."], "caution": "Some of these results are doubtful; see the notes after them.", "structure": {"cell": {"a": 9.604, "c": 11.505}, "sites": [["Na", "6a", 0, 0, 0.25], ["Sr", "18e", 0.36, 0, 0.25], ["Rh", "6b", 0, 0, 0], ["O", "36f", 0.0229, 0.1784, 0.4]], "relaxed_in": "r²SCAN", "starting_structure": "a guess, made by putting other elements into another crystal's structure, and relaxing or resizing it with learned potentials"}, "values": {"band_gap_eV": 1.22, "gap_type": "indirect", "valence_top_at": "near k = (0.2, 0.2, 0)", "conduction_bottom_at": "zone-boundary point k = (0.5, 0.5, 0)", "least_direct_gap_eV": 1.26, "least_direct_gap_at": "near k = (0.2, 0.2, 0)"}, "ground_state": {"method": "r²SCAN", "program": "dft", "energy_above_hull_meV_per_atom": 0, "band_gap_eV": 0.0, "magnetic_order": "ferromagnetic", "kind_of_order_is_decided_in_this_method": false}, "notes_on_the_results": {"notes": ["Both edges belong to the minority spin.", "HSE06 can hold up moments and open a false gap in a compound of a 4d or 5d metal that is really a metal, as many ruthenates and molybdates are.", "The structure was relaxed as a metal's, since r²SCAN leaves it no gap.", "The remaining notes are on the crystal's structure and ground state.", "The magnetic order is undecided, since the lowest states are too close to rank with confidence.", "A distortion to a lower symmetry strains the crystal by up to 0.8% and shifts atoms by up to 0.04 Å, which is averaged out in the structure that is given.", "The ground state leaves out spin–orbit coupling, which is strong on Rh, and can change or remove the moments, and with them the order and any gap."]}, "run_times": {"this_property": ["HSE06 single point with band energies (22 atoms, 54 k-points, bands at 7 k-points, spin-polarised): 1.8 min on 16 vCPUs (AMD EPYC)."]}}